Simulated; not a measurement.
{"formula": "V7Sb3O24", "space_group": "P1", "property": "band gap and magnetic moments under pressure", "method": {"name": "r²SCAN+U (U = 1 eV on V), from cells of slightly less and more volume with the shape and atoms relaxed, at 0 K", "program": "dft", "known_error": "In our tests of r²SCAN on nine mostly stiff crystals without moments, the gap's dE/d ln V was on average 1.0 eV from the measured one and its dE/dP 7 meV per GPa, though a soft crystal's error per GPa can be many times that, and those tests say nothing of a magnet's slopes."}, "notes": ["The slopes leave out spin–orbit coupling, which can change them.", "The remaining notes are on the crystal's structure and ground state.", "In our tests on oxides, the gap in r²SCAN with a U missed measured ones by 0.5 eV on average, and was about as often too wide as too narrow.", "r²SCAN+U can choose the wrong magnetic order, or give one to a crystal that really has none.", "With a U, an order of the d orbitals can distort a crystal far more than it really does."], "caution": "Some of these results are doubtful; see the notes after them.", "structure": {"cell": {"a": 8.894, "b": 8.896, "c": 9.32, "alpha": 61.58, "beta": 90, "gamma": 60.03}, "sites": [["V", "1a", 0, 0, 0], ["V", "1a", 0.0648, 0.4327, 0.4952], ["V", "1a", 0.2759, 0.4327, 0.0006], ["V", "1a", 0.5012, 0.7108, 0.4987], ["V", "1a", 0.5666, 0.7093, 0.0001], ["V", "1a", 0.7797, 0.9967, 0.4966], ["V", "1a", 0.8892, 0.4972, 0.823], ["Sb", "1a", 0.1735, 0.9327, 0.6699], ["Sb", "1a", 0.3852, 0.5041, 0.3125], ["Sb", "1a", 0.6765, 0.9245, 0.1826], ["O", "1a", 0.0234, 0.4229, 0.6701], ["O", "1a", 0.0377, 0.0123, 0.8153], ["O", "1a", 0.1171, 0.3966, 0.9686], ["O", "1a", 0.1344, 0.202, 0.5176], ["O", "1a", 0.2035, 0.8094, 0.1673], ["O", "1a", 0.2305, 0.6518, 0.8162], ["O", "1a", 0.2317, 0.4831, 0.4609], ["O", "1a", 0.2566, 0.4726, 0.1667], ["O", "1a", 0.2922, 0.8471, 0.521], ["O", "1a", 0.3975, 0.8481, 0.8112], ["O", "1a", 0.4908, 0.2252, 0.0446], ["O", "1a", 0.5147, 0.537, 0.4542], ["O", "1a", 0.5254, 0.8918, 0.3347], ["O", "1a", 0.5397, 0.5273, 0.1625], ["O", "1a", 0.5545, 0.8831, 0.0446], ["O", "1a", 0.5628, 0.201, 0.4546], ["O", "1a", 0.6659, 0.5812, 0.6777], ["O", "1a", 0.763, 0.5806, 0.9742], ["O", "1a", 0.7952, 0.9648, 0.3269], ["O", "1a", 0.8259, 0.7811, 0.6721], ["O", "1a", 0.8317, 0.9541, 0.0368], ["O", "1a", 0.8646, 0.6237, 0.3246], ["O", "1a", 0.9338, 0.2245, 0.9723], ["O", "1a", 0.9401, 0.0419, 0.5242]], "relaxed_in": "r²SCAN+U (U = 1 eV on V)", "starting_structure": "a guess, made by putting other elements into another crystal's structure, and relaxing or resizing it with learned potentials"}, "values": {"gap_slope_with_pressure_meV_per_GPa": -8.6, "gap_slope_with_log_volume_eV": 0.29, "least_direct_gap_slope_with_log_volume_eV": 0.44, "log_moment_slope_with_log_volume": 0.12, "hydrostatic_bulk_modulus_GPa": 33.9}, "ground_state": {"method": "r²SCAN+U", "program": "dft", "energy_above_hull_meV_per_atom": 0, "band_gap_eV": 1.17, "band_gap_with_spin_orbit_eV": 1.17, "magnetic_order": "ferromagnetic", "kind_of_order_is_decided_in_this_method": false}, "notes_on_the_results": {"notes": ["With 2% less and more volume (steps of 0.02 in ln V), and the shape and atoms relaxed, in the same magnetic order, the pressure changes by +0.69 and −0.67 GPa, which is a bulk modulus of 33.9 GPa. Each 1% of volume changes a by 0.34%, b by 0.34% and c by 0.35%, and the angles too.", "The r²SCAN+U gap changes by −4 meV when squeezed and by +8 meV when stretched, so dE/d ln V is 0.29 eV and dE/dP is −8.6 meV per GPa. The two sides differ, so that slope is rough.", "The least direct gap changes by −9 meV when squeezed and by +9 meV when stretched, so its dE/d ln V is 0.44 eV and its dE/dP is −13.0 meV per GPa.", "The integral of the spin density's size, which is 0.07 μB per atom, changes by −0.22% when squeezed and by +0.24% when stretched, so d ln m/d ln V is 0.12. The net moment doesn't change.", "A slope of under 1 eV in the volume is within the method's error, so even its sign is unsure.", "The remaining notes are on the crystal's structure and ground state.", "The crystal's structure is within 0.1 Å of space group R3.", "The crystal's relaxation began in space group R3 with 34 atoms in the primitive cell, and didn't keep that symmetry.", "The magnetic order is undecided, since the lowest states are too close to rank with confidence. The spins lie 8.9 Å or more apart and hardly couple, so they would be paramagnetic at all but the lowest temperatures.", "The gap depends on the order: in r²SCAN+U and on the same k-points, another state, with opposed spins and no net moment, has a gap that is 0.06 eV wider."]}, "run_times": {"this_property": ["r²SCAN+U relaxation in a fixed cell, 9 runs (34 atoms, 100 k-points, spin-polarised): from 2.7 min (1 step) to 28 min (7 steps) on 16 vCPUs, summing to 2.0 h.", "r²SCAN+U single point with band energies, 3 runs (34 atoms, 100 k-points, spin-polarised): from 86 s (bands at 49 k-points) to 2.7 min (bands at 53 k-points) on 16 vCPUs (AMD EPYC), summing to 6.3 min.", "Together these used 33 vCPU-hours."]}}